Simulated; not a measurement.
{"formula": "FePt3Cu2", "space_group": "Cmmm", "property": "orbital make-up of the electronic states", "method": {"name": "r²SCAN, with Löwdin's projections of the states", "program": "our DFT code", "known_error": "In our tests on 61 crystals, our DFT code and VASP agreed within 0.05 eV on a centre and 1 point on a share nine times in ten, but another choice of orbitals often changes a share by 10 to 60% of itself, and typically moves a centre by 0.1 eV, or by 0.3 for an early metal's d and 0.7 for a metal's p."}, "notes": ["Our DFT code projects the states on free atoms' orbitals, made orthogonal by Löwdin's method, and our own script averages over energy, so counts and shares are approximate.", "A shell's centre is the mean energy of the middle 80% of its filled states, over all its element's atoms, and its marks are the means around their 10% and 90% points. Its count includes its share of the bonds, so a formally empty shell has one too.", "Energies are from the Fermi level, and states are counted down to −12 eV. A shell may have gaps between its marks, so its centre is a mean and needn't be a level. Weight in a distant band can pull a mark far out, and the centre too.", "Densities of states are of both spins, and are converged to about 5%, except beside narrow peaks and in dips. Those at the Fermi level are averaged over about 0.1 eV, so beside a steep edge they take in its tail.", "The rest of the states lies in shells that aren't named, such as most elements' outer s, or in no orbital, as between the atoms. Most metals' empty p shells aren't projected on, so their neighbours' counts and shares take in part of that weight.", "These states are calculated without spin–orbit coupling, which would split Pt 5d.", "The remaining notes are on the crystal's structure and ground state.", "r²SCAN puts the magnetic metals Cr, Fe and Co too low in energy beside many of their compounds, so one that has been made can seem unstable, most of all where that element is among its competing phases.", "r²SCAN can give a metal moments that are too large, or that the real one lacks, and can choose the wrong order."], "structure": {"cell": {"a": 3.925, "b": 11.812, "c": 7.058}, "sites": [["Fe", "4i", 0, 0.1619, 0], ["Pt", "4k", 0, 0, 0.2523], ["Pt", "8n", 0, 0.3327, 0.2451], ["Cu", "2b", 0.5, 0, 0], ["Cu", "2c", 0.5, 0, 0.5], ["Cu", "4j", 0, 0.1685, 0.5]], "relaxed_in": "r²SCAN", "starting_structure": "a calculated one from the Alexandria database"}, "values": {"filled_shells": {"Fe 3d": {"electrons_per_atom": 6.4, "centre_eV": -4.11, "lower_mark_eV": -6.0, "upper_mark_eV": -1.4}, "Pt 5d": {"electrons_per_atom": 9.1, "centre_eV": -3.42, "lower_mark_eV": -5.8, "upper_mark_eV": -1.0}, "Cu 3d": {"electrons_per_atom": 9.7, "centre_eV": -2.43, "lower_mark_eV": -4.4, "upper_mark_eV": -1.1}}, "states_at_the_fermi_level_per_eV_per_atom": 0.37, "mean_states_per_eV_per_atom_in_ranges_from_the_fermi_level": {"−1.5 to 0 eV": 1.16, "−0.3 to 0 eV": 0.44, "0 to 0.3 eV": 0.32, "0 to 1.5 eV": 0.63}, "shares_at_the_fermi_level_percent": {"Pt 5d": 41, "Fe 3d": 19, "Cu 3d": 15, "the rest": 25}, "states_at_the_fermi_level_per_eV_per_atom_of_its_element": {"Fe 3d": 0.42, "Pt 5d": 0.3, "Cu 3d": 0.16}}, "ground_state": {"method": "r²SCAN", "program": "our DFT code", "energy_above_hull_meV_per_atom": 14, "magnetic_order": "antiferromagnetic"}, "notes_on_the_results": {"notes": ["Within 1.5 eV of the Fermi level the density of states, per eV and atom and averaged over about 0.1 eV, is highest (1.82) at the lower end of that range. Within 1.5 eV of the Fermi level it is lowest (0.30) at +0.25 eV."]}, "run_times": {"this_property": ["Our DFT code, r²SCAN single point with density of states (24 atoms, 135 k-points, 1,020-point k-mesh for the density of states, spin-polarised): 3.0 min on 16 vCPUs (AMD EPYC)."]}}